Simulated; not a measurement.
{"formula": "CrV3O10", "space_group": "P-4m2", "property": "magnetic moments under pressure", "method": {"name": "r²SCAN+U+rVV10 (U = 1 eV on Cr and 1 eV on V), from cells of slightly less and more volume with the shape and atoms relaxed, at 0 K", "program": "dft", "known_error": "In our tests of r²SCAN on three strongly magnetic metals, the net moment's fall with pressure was within 12% of the measured one in two of them, but three times too small in YFe₂, and in 29 crystals whose d ln m/d ln V was 1 or more, another meta-GGA found no magnetic order in half, and typically differed by a factor of two in the rest."}, "notes": ["Its molecules, chains or layers are only weakly bound to one another, so the modulus, and any slope per GPa, is rough.", "The remaining notes are on the crystal's structure and ground state.", "r²SCAN+U+rVV10 can choose the wrong magnetic order, or give one to a crystal that really has none."], "caution": "The crystal's structure or ground state is in some doubt; see the notes after the results.", "structure": {"cell": {"a": 6.481, "c": 4.084}, "sites": [["Cr", "1a", 0, 0, 0], ["V", "1b", 0.5, 0.5, 0], ["V", "2g", 0, 0.5, 0.1415], ["O", "2g", 0, 0.5, 0.7526], ["O", "4j", 0.2114, 0, 0.7663], ["O", "4k", 0.2821, 0.5, 0.2365]], "relaxed_in": "r²SCAN+U+rVV10 (U = 1 eV on Cr and 1 eV on V)", "starting_structure": "a calculated one from the Alexandria database"}, "values": {"log_moment_slope_with_log_volume": -0.12, "hydrostatic_bulk_modulus_GPa": 52.0}, "ground_state": {"method": "r²SCAN+U+rVV10", "program": "dft", "energy_above_hull_meV_per_atom": 84, "magnetic_order": "ferromagnetic"}, "notes_on_the_results": {"notes": ["With 2% less and more volume (steps of 0.02 in ln V), and the shape and atoms relaxed, in the same magnetic order, the pressure changes by +1.19 and −0.90 GPa, which is a bulk modulus of 52.0 GPa. Each 1% of volume changes a by 0.05% and c by 0.90%.", "The integral of the spin density's size, which is 0.13 μB per atom, changes by +0.24% when squeezed and by −0.25% when stretched, so d ln m/d ln V is −0.12. The net moment doesn't change.", "The remaining notes are on the crystal's structure and ground state.", "Another structure of this formula, one from the Materials Project in space group I-42m, lies 13 meV per atom below the crystal.", "The Cr ions lie on a symmetry axis and, by a rough count from the net moment, may have their d level partly filled. Uniform strains that split it led to no clearly lower state, but no run started from a Jahn–Teller distortion that alternates from ion to ion. So r²SCAN+U+rVV10 could have missed a gap that needs such a distortion, or an order of the orbitals or charges.", "The ground state's Fermi level lies about 0.6 eV above a gap of about 0.7 eV, with 1 electron between them for every 14 atoms.", "The crystal comes out as a metal with its U, which suits insulators: a U favours moments, and an order of charges or orbitals that would open a gap can be missed."]}, "run_times": {"this_property": ["r²SCAN+U+rVV10 relaxation in a fixed cell, 5 runs (14 atoms, 504 k-points, spin-polarised): from 28 s (5 steps) to 50 s (4 steps) on 16 vCPUs (AMD EPYC), summing to 3.4 min."]}}